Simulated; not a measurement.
{"series": "Knocking atoms off amorphous SiO₂ with 2.1 OSiMe₃ and 2.1 OH per nm², along the normal", "what_changes": "the kicked atoms", "about": "These values are gathered from the members' own records, and the series may have further members that aren't given here. A pair of members is compared in the methods that have both. The methods disagree on it if two put it in opposite orders, each by more than any stated margin, and it's otherwise too close to tell if one is within that margin. Signs are counted likewise. A percentage is null where the mean size is within the margin. Agreement between methods doesn't show that they're right.", "quantities": [{"quantity": "the least kick that takes it off, in eV", "methods_and_checks": ["Molecular dynamics in r²SCAN in VASP, on few k-points, with each threshold found to within 3%. Where surfaces are compared, each has one site, chosen for its few bonds to the host, and beside a foreign atom if any is. It needn't be the easiest site. A group's atoms all get the same velocity, and the threshold for a recoil of just one of them could be quite different. A sample was searched again in other functionals. Three thresholds in r²SCAN were checked against electron-beam damage. A threshold's largest part is the energy to free an atom, which was checked by 24 elements' cohesive energies, without zero-point or spin–orbit terms. In r²SCAN those are a mean of 0.36 eV (6%) off, and the differences between elements 0.51 eV (25%), of which 94% have the right sign. The three thresholds meet the marks that were set beforehand, and those differences miss theirs, of 20%. Neither check has a surface of this sort, so it's unchecked."], "members": [{"member": "CH₃ from atom 115, with 1 bond to Si", "r²SCAN": 4.83}, {"member": "H from atom 116, with 1 bond to C", "r²SCAN": 4.83}, {"member": "H from atom 94, with 1 bond to O", "note": "Its own record lists doubts.", "r²SCAN": 8.32}, {"member": "O from atom 123, with 2 bonds to Si", "note": "OSi(CH₃)₂ leaves. Its own record lists doubts.", "r²SCAN": 10.4}, {"member": "OH from atom 91, with 1 bond to Si", "note": "Its own record lists doubts.", "r²SCAN": 8.11}, {"member": "Si(CH₃)₃ from atom 96, with 1 bond to O", "r²SCAN": 11.4}, {"member": "Si(OH) from atom 68, with 3 bonds to O", "note": "The search was stopped unfinished, for want of computing time. A kick of 27.97 eV didn't take the Si off."}, {"member": "Si(OH)₂ from atom 71, with 2 bonds to O", "note": "SiO(OH)₂ leaves. Its own record lists doubts.", "r²SCAN": 17.0, "PBEsol": 16.1, "RPBE": 14.9}]}, {"quantity": "the frozen removal energy, in eV", "methods_and_checks": ["In VASP, on few k-points. The energy to take the kicked atoms far away with every atom frozen, theirs and the slab's, as single points on the r²SCAN structure. The slab and the free atoms are each neutral, and each the lowest that a few starting spins led to. The other methods start from r²SCAN's electronic states, and only rVV10 has long-range dispersion. Nothing relaxes, so it's more than a desorption energy. It can't be measured."], "members": [{"member": "CH₃ from atom 115, with 1 bond to Si", "r²SCAN": 4.29, "r²SCAN+rVV10": 4.38, "PBEsol": 4.6, "RPBE": 4.02, "HSE06": 4.38}, {"member": "H from atom 116, with 1 bond to C", "r²SCAN": 4.8, "r²SCAN+rVV10": 4.81, "PBEsol": 5.07, "RPBE": 4.76, "HSE06": 4.88}, {"member": "H from atom 94, with 1 bond to O", "note": "Its own record lists doubts.", "r²SCAN": 5.56, "r²SCAN+rVV10": 5.59, "PBEsol": 5.79, "RPBE": 5.24, "HSE06": 5.6}, {"member": "O from atom 123, with 2 bonds to Si", "note": "Its own record lists doubts.", "r²SCAN": 9.28, "r²SCAN+rVV10": 9.34, "PBEsol": 9.48, "RPBE": 8.53, "HSE06": 9.03}, {"member": "OH from atom 91, with 1 bond to Si", "note": "Its own record lists doubts.", "r²SCAN": 6.06, "r²SCAN+rVV10": 6.15, "PBEsol": 6.37, "RPBE": 5.63, "HSE06": 6.01}, {"member": "Si(CH₃)₃ from atom 96, with 1 bond to O", "r²SCAN": 6.07, "r²SCAN+rVV10": 6.39, "PBEsol": 6.15, "RPBE": 5.29, "HSE06": 5.91}, {"member": "Si(OH) from atom 68, with 3 bonds to O", "r²SCAN": 15.77, "r²SCAN+rVV10": 16.04, "PBEsol": 15.85, "RPBE": 14.09, "HSE06": 15.63}, {"member": "Si(OH)₂ from atom 71, with 2 bonds to O", "note": "Its own record lists doubts.", "r²SCAN": 10.87, "r²SCAN+rVV10": 11.2, "PBEsol": 10.69, "RPBE": 9.26, "HSE06": 10.55}], "agreement": {"margin": 0.1, "all methods": {"on_each_member's_sign": {"agree": 8, "disagree": 0}, "on_each_pair's_order": {"agree": 26, "disagree": 1, "too_close_to_tell": 1}}, "r²SCAN+rVV10 against r²SCAN": {"on_each_member's_sign": {"agree": 8, "disagree": 0}, "on_each_pair's_order": {"agree": 27, "disagree": 0, "too_close_to_tell": 1}, "mean_difference": 0.15, "mean_absolute_difference_as_percent_of_the_mean_size": 1.9, "mean_absolute_difference_in_changes_between_members_as_percent_of_their_mean_size": 3.5}, "PBEsol against r²SCAN": {"on_each_member's_sign": {"agree": 8, "disagree": 0}, "on_each_pair's_order": {"agree": 27, "disagree": 0, "too_close_to_tell": 1}, "mean_difference": 0.163, "mean_absolute_difference_as_percent_of_the_mean_size": 2.6, "mean_absolute_difference_in_changes_between_members_as_percent_of_their_mean_size": 4.3}, "RPBE against r²SCAN": {"on_each_member's_sign": {"agree": 8, "disagree": 0}, "on_each_pair's_order": {"agree": 26, "disagree": 0, "too_close_to_tell": 2}, "mean_difference": -0.735, "mean_absolute_difference_as_percent_of_the_mean_size": 9.4, "mean_absolute_difference_in_changes_between_members_as_percent_of_their_mean_size": 16.3}, "HSE06 against r²SCAN": {"on_each_member's_sign": {"agree": 8, "disagree": 0}, "on_each_pair's_order": {"agree": 27, "disagree": 0, "too_close_to_tell": 1}, "mean_difference": -0.0887, "mean_absolute_difference_as_percent_of_the_mean_size": 1.8, "mean_absolute_difference_in_changes_between_members_as_percent_of_their_mean_size": 4.3}}}]}